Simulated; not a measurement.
{"formula": "Mg2NiCl6", "space_group": "C2/m", "property": "band gap", "method": {"name": "HSE06, without phonons or spin–orbit coupling", "program": "dft", "known_error": "In our tests on 44 magnetic insulators of 3d metals, HSE06 missed the measured gap, mostly an edge of absorption, by 0.7 eV on average, and was usually too wide."}, "notes": ["Whether the gap is direct is judged in the zone of the magnetic cell, which is twice as large as the crystal's primitive cell and folds its bands.", "Excitations within a partly filled d shell can absorb light far below this gap.", "The remaining notes are on the crystal's structure and ground state.", "r²SCAN+U+rVV10 can choose the wrong magnetic order, or give one to a crystal that really has none."], "values": {"band_gap_eV": 4.49, "gap_type": "indirect", "least_direct_gap_eV": 4.54, "sizes_of_the_largest_moments_within_atomic_spheres_μB": {"Ni": 1.69}}, "structure": {"cell": {"a": 13.163, "b": 3.567, "c": 8.492, "beta": 105.35}, "sites": [["Mg", "4i", 0.3343, 0, 0.6696], ["Ni", "2a", 0, 0, 0], ["Cl", "4i", 0.0301, 0, 0.2931], ["Cl", "4i", 0.3015, 0, 0.3657], ["Cl", "4i", 0.371, 0, 0.9724]], "relaxed_in": "r²SCAN+U+rVV10 (U = 2.4 eV on Ni)", "starting_structure": "a calculated one from the Alexandria database"}, "ground_state": {"method": "r²SCAN+U+rVV10", "program": "dft", "energy_above_hull_meV_per_atom": 6, "band_gap_eV": 3.43, "magnetic_order": "antiferromagnetic"}, "run_times": {"this_property": ["HSE06 single point with band energies (18 atoms, 24 k-points, bands at 7 k-points, spin-polarised): 73 s on 16 vCPUs (Intel Xeon)."]}}